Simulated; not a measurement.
{"formula": "BeS", "space_group": "F-43m", "property": "the band gap as a Kohn–Sham gap plus an explicit derivative discontinuity", "method": {"name": "the GLLB-SC potential, starting from the crystal as relaxed in r²SCAN", "program": "GPAW 26.7.0", "run_in": "GLLB-SC", "in_general": "Kuisma and colleagues' potential (2010) models exact exchange, and jumps when an electron is added. It runs self-consistently on the ground state's structure, in any antiferromagnetic order, without spin–orbit coupling. Against measured gaps (Tran and Blaha's list, 2017), at measured cells, ours err by 0.35 eV without bias for 29 common s–p semiconductors. They average 0.8 eV too high for 19 wide-gap insulators, and 0.9 too low for four copper(I) compounds. GPAW gives the levels and the discontinuity, and our own scripts find the band edges. Any check in JDFTx uses pseudopotentials from an atomic solver of our own, since it can't read GPAW's files."}, "values": {"band_gap_in_GLLB-SC_in_eV": 4.99, "excess_of_the_least_direct_gap_over_the_band_gap_in_GLLB-SC_in_eV": 2.5}, "structure": {"cell": {"a": 4.869}, "sites": [["Be", "4a", 0, 0, 0], ["S", "4c", 0.25, 0.25, 0.25]], "relaxed_in": "r²SCAN", "starting_structure": "a measured one from the Crystallography Open Database"}, "notes_on_the_results": {"notes": ["Band gap in GLLB-SC, by GPAW, on the structure that r²SCAN gave: 4.99 eV, indirect, from Γ to X. The least direct gap is 7.49 eV, at X.", "The Kohn–Sham levels lie 3.49 eV apart, and the derivative discontinuity raises the empty ones by 1.50 eV.", "Band gap in r²SCAN itself, by our DFT code in the ground state: 3.59 eV, indirect, from Γ to X."]}, "run_times": {"this_calculation": ["GPAW, GLLB-SC ground state and band-edge search (2 atoms, 7×7×7 k-mesh): 12 s on 16 vCPUs (Intel Xeon)."]}}